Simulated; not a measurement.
{"formula": "AgSO3F", "space_group": "P2_1", "property": "point defect", "of": {"defect": "O on F's site", "site": ["F", "2a", 0.2587, 0.1233, 0.5315]}, "method": {"name": "r²SCAN supercell at one k-point, searched from several starting structures in PBEsol, corrected for its size, and set against HSE06's band edges", "program": "VASP 6.6.1, with our DFT code for the band edges and the permittivity, and pydefect 0.10.1 for the correction", "known_error": "This sort of defect wasn't checked systematically, but donors' levels deeper than 0.1 eV were 0.4 eV from measured ones on average, and anion vacancies' 0.6 eV, and localised holes were up to 0.8 eV too deep; formation energies were 0.5 eV off for Schottky and Frenkel pairs, nearly all in halides, and a like calculation of neutral oxygen vacancies was 0.8 eV off."}, "notes": ["Charges from +1 to −1 were calculated, in a supercell of 72 atoms whose images lie 9.7 Å apart. There, at one mean-value k-point, away from Γ, VASP relaxed eleven defect structures with PBEsol, and then, with r²SCAN, the best at each charge that the defect held. A relaxation stops, often at its first step in the second functional, once it is predicted to gain under 4 meV more in the first or 8 meV in the second, and that gain is counted. One that runs out of steps may have up to 50 meV left. The size correction (after Kumagai and Oba) uses a static permittivity of 5.6 to 6.3 by axis. Of two sites it is on the one that is lowest at a charge of −1, by 0.12 eV in PBEsol. Its other charges were started only there, and on another site its levels may differ.", "The remaining notes are on the crystal's structure and ground state.", "r²SCAN puts Cu's and Ag's filled d levels too high, so such a compound's gap is typically 0.8 to 1.5 eV too narrow, and can close."], "caution": "Some of these results are doubtful; see the notes after them.", "values": {"host_band_gap_eV": 4.39, "stable_charges": [0, -1], "further_charges_may_be_stable": true, "transition_levels": [{"charges": "0/-1", "above_valence_band_eV": 1.98, "below_conduction_band_eV": 2.41, "kind": "hole localised at the defect"}], "formation_energy_with_fermi_level_at_valence_band_top_eV": {"0": -0.03, "-1": 1.95}, "formation_energy_with_fermi_level_in_mid_gap_eV": -0.24, "growth_for_these_energies": {"favours_the_defect": "most", "chemical_potentials_from_elements_at_0_K_eV": {"O": -1.1, "F": -2.36}, "in_equilibrium_with": ["O₂ gas at 1000 K and 1 bar", "solid Ag₂S₂O₇ from the Materials Project"]}, "opposite_growth": {"chemical_potentials_from_elements_at_0_K_eV": {"O": -1.7, "F": -2.27}, "in_equilibrium_with": ["solid SO₂F₂ from the Materials Project", "solid Ag₂F from the Materials Project", "solid SOF₂ from the Materials Project"], "adds_to_formation_energy_eV": 0.7}, "unpaired_electrons": {"0": 1, "-1": 0}, "capture_of_a_carrier": {"charge_before": 0, "captures": "electron", "zero_phonon_line_eV": 2.41, "relaxation_energy_eV": 1.17, "mean_phonon_energy_meV": 67, "huang_rhys_factor": null, "classical_barrier_to_nonradiative_capture_eV": 0.33, "emission_peak_if_radiative_eV": 1.25, "emission_width_at_300_K_eV": 0.71}}, "structure": {"cell": {"a": 5.402, "b": 8.205, "c": 7.57, "beta": 94.94}, "sites": [["Ag", "2a", 0.2074, 0, 0.1942], ["Ag", "2a", 0.2076, 0.5253, 0.2227], ["S", "2a", 0.2742, 0.2844, 0.6511], ["S", "2a", 0.3231, 0.7619, 0.8228], ["O", "2a", 0.0593, 0.2676, 0.7523], ["O", "2a", 0.2156, 0.6151, 0.8896], ["O", "2a", 0.2201, 0.9144, 0.8791], ["O", "2a", 0.2632, 0.4164, 0.5261], ["O", "2a", 0.4067, 0.2599, 0.1705], ["O", "2a", 0.488, 0.7646, 0.2457], ["F", "2a", 0.2396, 0.7582, 0.6177], ["F", "2a", 0.2587, 0.1233, 0.5315]], "relaxed_in": "r²SCAN", "starting_structure": "a calculated one from the Materials Project"}, "ground_state": {"method": "r²SCAN", "program": "our DFT code", "energy_above_hull_meV_per_atom": 0, "magnetic_order": "none"}, "notes_on_the_results": {"notes": ["Aligned by the mean electrostatic potential, HSE06's valence-band top lies 0.96 eV below r²SCAN's, and its conduction-band bottom 0.57 eV above r²SCAN's, whose gap is 2.86 eV with the supercell's settings. Unless it is said below, a deep level stays put while those edges move, so its depth changes by that edge's shift.", "At the level (0/−1) the hole is localised on a single Ag (one with 5 O neighbours). Its energy is taken from the orbital that it empties, in the distorted cell with that orbital filled, since r²SCAN would spread it out, and moves with the valence-band top from r²SCAN to HSE06. It isn't known whether the defect can turn positive, since no starting structure put a second hole into the first one's distortion.", "At a charge of −1, it has 1 S at 1.47 Å, where F had 1 S at 1.60 Å. At a charge of 0 the defect has the localised hole. 72% of its orbital is on one Ag, with 9% on one O nearby. The Ag's 5 bonds to O, of 2.30 to 2.56 Å, change by between −0.31 and +0.01 Å.", "At a charge of 0 the defect can capture an electron from the conduction-band bottom, which frees 2.41 eV. The atoms then move, by 5.1 amu^½ Å in mass-weighted distance, and give 1.17 eV to phonons, so the emission peaks at 1.25 eV. Of that relaxation, 0.39 eV is the correction for the cell's size, mostly for the ions' polarisation beyond it. The motion and its forces are only those within the cell. By the forces that set off that motion, the phonons' mean energy is 67 meV, and so the Huang–Rhys factor is 17. That makes the band 0.66 eV wide at half its height in the cold, and 0.71 eV at 300 K. The two states' parabolas cross 0.33 eV up, which is the classical barrier to capture without light. Any error in HSE06's gap passes into these energies. Stiff modes rule the phonons' mean energy, and far softer ones the atoms' motion, so that Huang–Rhys factor can't be trusted. The electron is taken from its band's edge, though by this method it first traps itself in this crystal, by 0.28 eV, which would lower the zero-phonon line by as much. In our tests in GaN, this method's emission peaks were 0.15 to 0.9 eV too low.", "At a charge of +1 at least one starting structure didn't settle, or rearranged the whole cell, and is left out.", "By this method a hole also traps itself in the perfect crystal, by 1.04 eV, so no more than the rest of its depth binds it to the defect.", "F₂ and O₂ are taken as no richer than at 1000 K and 1 bar, and all else is at 0 K. With the Fermi level less than 2.44 eV below the conduction-band bottom its energy is below zero, so it would form until it had pushed the Fermi level back. When neutral it costs about nothing, so it mixes freely with the host.", "Only the nearest neighbours are listed, so longer bonds may be left out. HSE06 often makes so wide a gap too narrow, by a few tenths of an eV or, in the widest, by over 2 eV, so levels may lie further from one edge or both than is given, and one just inside the true gap may be missed. The edges' error also passes into the formation energies of charged states, and of those with a shallow or localised carrier."]}, "run_times": {"this_property": ["Our DFT code, r²SCAN single point (24 atoms, 36 k-points): 24 s on 4 vCPUs (Intel Xeon 6975P-C).", "Our DFT code, HSE06 single point with band energies (24 atoms, 36 k-points, bands at 1 k-point): 2.5 min on 16 vCPUs (AMD EPYC).", "Our DFT code, r²SCAN single point with band energies (24 atoms, 60 k-points, bands at 4 k-points): 18 s on 4 vCPUs (AMD EPYC 9R45).", "Our DFT code, r²SCAN DFPT Γ-point phonons, permittivity and Born charges with their ground state (24 atoms, 36 k-points, further k-points of its own for the field's response): 7 s on one H100 GPU.", "pydefect, finite-size charge corrections, 20 runs: 2 to 4 s each on 4 vCPUs, summing to 62 s.", "Its runs, timed or not, include those on the perfect crystal, and any on an element, but not those behind its hull of competing phases."]}}